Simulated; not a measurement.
{"formula": "La2Bi4O9", "space_group": "C2", "property": "electric field gradients and quadrupole couplings", "method": {"name": "r²SCAN", "program": "dft", "known_error": "In our tests on 74 crystals, 83 quadrupole couplings of various elements lay typically 10% from the measured ones, and within 25% four times in five, though small ones can be far off."}, "notes": ["The gradients are for atoms at rest. Vzz is the tensor's principal value of largest size. A coupling is the size of eQVzz/h, for the isotope's tabulated quadrupole moment Q (Stone, IAEA, INDC(NDS)-0833, 2021, and for Bi arXiv:2503.19488). A site's number counts its element's sites in the structure's order. The gradients are calculated with harder PAW data than usual, which can change the gradients at elements other than Bi by about a tenth.", "Spin–orbit coupling is left out, which can move the gradients at and beside Bi. In our tests it moved some heavy elements' by next to nothing, and Bi's in Bi₂Se₃ by over half.", "The remaining notes are on the crystal's structure and ground state.", "The gap in r²SCAN is typically 20 to 30% too narrow, by our tests."], "caution": "Some of these results are doubtful; see the notes after them.", "structure": {"cell": {"a": 18.259, "b": 4.041, "c": 6.92, "beta": 97.52}, "sites": [["La", "4c", 0.2437, 0, 0.751], ["Bi", "4c", 0.0774, 0.5328, 0.8745], ["Bi", "4c", 0.0857, 0.997, 0.347], ["O", "2a", 0, 0.9271, 0], ["O", "4c", 0.1024, 0.9452, 0.6813], ["O", "4c", 0.1066, 0.5106, 0.2102], ["O", "4c", 0.1959, 0.4992, 0.9106], ["O", "4c", 0.2016, 0.0071, 0.3874]], "relaxed_in": "r²SCAN", "starting_structure": "a calculated one from the Alexandria database"}, "values": {"sites": {"La": {"Vzz_1e21_V_per_m2": 4.77, "asymmetry": 0.57, "isotope": "139La", "quadrupole_coupling_size_MHz": 23.8, "highest_NQR_line_MHz": 4.92}, "Bi1": {"Vzz_1e21_V_per_m2": -33.3, "asymmetry": 0.26, "Vzz_axis": "at 23° to its shortest bond (to O)", "isotope": "209Bi", "quadrupole_coupling_size_MHz": 340, "highest_NQR_line_MHz": 56.3}, "Bi2": {"Vzz_1e21_V_per_m2": -52.0, "asymmetry": 0.17, "Vzz_axis": "towards a neighbouring O", "isotope": "209Bi", "quadrupole_coupling_size_MHz": 531, "highest_NQR_line_MHz": 88.2}, "O1": {"Vzz_1e21_V_per_m2": 3.47, "asymmetry": 0.69, "isotope": "17O", "quadrupole_coupling_size_MHz": 2.15, "highest_NQR_line_MHz": 0.599}, "O2": {"Vzz_1e21_V_per_m2": -5.91, "asymmetry": 0.84, "isotope": "17O", "quadrupole_coupling_size_MHz": 3.66, "highest_NQR_line_MHz": 0.993}, "O3": {"Vzz_1e21_V_per_m2": -7.05, "asymmetry": 0.21, "isotope": "17O", "quadrupole_coupling_size_MHz": 4.36, "highest_NQR_line_MHz": 1.3}, "O4": {"Vzz_1e21_V_per_m2": 5.83, "asymmetry": 0.28, "isotope": "17O", "quadrupole_coupling_size_MHz": 3.61, "highest_NQR_line_MHz": 1.07}, "O5": {"Vzz_1e21_V_per_m2": 6.86, "asymmetry": 0.14, "isotope": "17O", "quadrupole_coupling_size_MHz": 4.24, "highest_NQR_line_MHz": 1.27}}}, "ground_state": {"method": "r²SCAN", "program": "dft", "energy_above_hull_meV_per_atom": 58, "magnetic_order": "none"}, "notes_on_the_results": {"notes": ["By Löwdin's projections, Bi1's p orbital along the axis of Vzz holds 0.64 electrons, and the two across it 0.57 each on average; Bi2's p orbital along the axis of Vzz holds 0.66 electrons, and the two across it 0.56 each on average. These counts move charge from anions to cations, so they compare only between sites with like neighbours, and to about 0.03 electron. In our tests an imbalance of under 0.2 electron followed the gradient poorly.", "Where the asymmetry is near 1, Vzz's sign and axis say little."]}, "run_times": {"this_property": ["r²SCAN single point with electric field gradients (15 atoms, 162 k-points, 800 eV cutoff): 34 s on 16 vCPUs (AMD EPYC).", "r²SCAN single point (15 atoms, 162 k-points): 16 s on 16 vCPUs (AMD EPYC).", "Together these used 13 vCPU-minutes."]}}